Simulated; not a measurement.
{"formula": "K2HAsO4·6H2O", "space_group": "Cc", "property": "Pockels effect", "method": {"name": "r²SCAN perturbation theory for χ⁽²⁾, the Raman tensors, the Born charges and the vibrations at Γ, in a clamped cell at 0 K and at low optical frequency", "program": "The DFT code, with our own scripts for combining those by Veithen, Gonze and Ghosez's formula", "known_error": "In our tests on ten bulk crystals with gaps over 1.5 eV in r²SCAN, a main entry was typically 16% from the measured one and 0.6 to 1.3 times it, but three or four times off against films of AlN and GaN, and other entries were rougher."}, "notes": ["r is in Voigt's notation, with x along a, y along b and z normal to both. Symmetry gives the entries that aren't listed, and all change sign in the inverted crystal.", "Each largest value is over all polarisations of the light and directions of the field. The field's sense, which isn't given, is the one that makes r positive, and its parts' signs follow that.", "A field E changes the refractive index n by −n³rE/2.", "The groups that contain hydrogen are held in one orientation here. In a real crystal such groups often turn or are disordered, which can average their share of the effect away.", "The electrons' and the ions' parts are given for the six largest entries only.", "The remaining notes are on the crystal's structure and ground state.", "The gap in r²SCAN is typically 20 to 30% too narrow, by our tests."], "caution": "Some of these results are doubtful; see the notes after them.", "structure": {"cell": {"a": 9.191, "b": 9.359, "c": 12.602, "beta": 94.16}, "sites": [["K", "4a", 0, 0.1312, 0], ["K", "4a", 0.1235, 0.2521, 0.7133], ["H", "4a", 0.0234, 0.0426, 0.2749], ["H", "4a", 0.0865, 0.2119, 0.4627], ["H", "4a", 0.158, 0.4565, 0.4626], ["H", "4a", 0.2085, 0.4835, 0.0776], ["H", "4a", 0.2255, 0.1249, 0.4848], ["H", "4a", 0.2642, 0.3293, 0.9481], ["H", "4a", 0.2855, 0.1393, 0.1616], ["H", "4a", 0.3038, 0.1367, 0.3339], ["H", "4a", 0.3362, 0.143, 0.0469], ["H", "4a", 0.3594, 0.2079, 0.8979], ["H", "4a", 0.3678, 0.4692, 0.2637], ["H", "4a", 0.3983, 0.0633, 0.64], ["H", "4a", 0.4267, 0.0346, 0.3831], ["As", "4a", 0.0802, 0.339, 0.2497], ["O", "4a", 0.026, 0.3651, 0.3735], ["O", "4a", 0.1303, 0.141, 0.5121], ["O", "4a", 0.1486, 0.1741, 0.237], ["O", "4a", 0.1866, 0.4701, 0.2107], ["O", "4a", 0.2373, 0.4944, 0.004], ["O", "4a", 0.2632, 0.2288, 0.9241], ["O", "4a", 0.3665, 0.1093, 0.1187], ["O", "4a", 0.3804, 0.1277, 0.3917], ["O", "4a", 0.4214, 0.1637, 0.6629], ["O", "4a", 0.4681, 0.4586, 0.295]], "relaxed_in": "r²SCAN", "starting_structure": "a calculated one from the Materials Project"}, "values": {"largest_r_pm_per_V": 2.13, "largest_n3r_pm_per_V": 6.74, "largest_n3r_over_the_permittivity_along_the_field_pm_per_V": 1.27, "of_the_largest_r": {"light_polarised": "at θ = 39° from z and φ = 0° from x", "field": "at θ = 78° from z and φ = 0° from x", "electrons_part_pm_per_V": 0.61, "ions_part_pm_per_V": 1.52, "clamped_permittivity_along_the_field": 5.48, "vibrations_that_give_most": [{"frequency_cm-1": 391, "part_pm_per_V": 0.57, "kinetic_energy": "83% on O and 13% on As"}]}, "of_the_largest_n3r_over_the_permittivity": {"light_polarised": "at θ = 46° from z and φ = 0° from x", "field": "at θ = 60° from z and φ = 0° from x", "refractive_index": 1.468, "r_pm_per_V": 2.07, "electrons_part_pm_per_V": 0.69, "ions_part_pm_per_V": 1.39, "clamped_permittivity_along_the_field": 5.15, "vibrations_that_give_most": [{"frequency_cm-1": 391, "part_pm_per_V": 0.67, "kinetic_energy": "83% on O and 13% on As"}]}, "r_pm_per_V": {"r51": 1.34, "r31": 1.22, "r33": -1.09, "r13": 1.07, "r23": 0.85, "r53": 0.71, "r42": 0.67, "r21": -0.17, "r11": 0.08, "r62": -0.03}, "electrons_parts_pm_per_V": {"r51": 0.29, "r31": 0.31, "r33": 0.05, "r13": 0.29, "r23": 0.24, "r53": 0.31}, "ions_parts_pm_per_V": {"r51": 1.05, "r31": 0.91, "r33": -1.14, "r13": 0.78, "r23": 0.61, "r53": 0.4}, "refractive_indices_for_light_polarised": {"at θ = 48° from z and φ = 0° from x": 1.468, "along b": 1.478, "at θ = 42° from z and φ = 180° from x": 1.486}}, "ground_state": {"method": "r²SCAN", "program": "dft", "energy_above_hull_meV_per_atom": 0, "magnetic_order": "none"}, "notes_on_the_results": {"notes": ["The electrons' response keeps r²SCAN's own gap, which is about 5.1 eV on its k-mesh, though a mesh can miss the band edges. The cell is clamped, as above its acoustic resonances, so the part that a piezoelectric strain adds is left out.", "With the force constants stiffer by an assumed error of 0.06 eV/Å², the largest r would be about 1.94 pm/V. With them as much softer, it could change far more.", "The product n³r is largest for about the same light and field as r.", "With the force constants stiffer by an assumed error of 0.06 eV/Å², the r in the largest n³r over the permittivity would be about 1.97 pm/V. With them as much softer, it could change far more."]}, "run_times": {"this_property": ["r²SCAN DFPT Raman tensors and χ⁽²⁾ with their ground state (52 atoms, 18 k-points, further k-points of its own for the field's response): 3.1 min on 16 vCPUs (Intel Xeon).", "r²SCAN DFPT Γ-point phonons, permittivity and Born charges with their ground state (52 atoms, 18 k-points, further k-points of its own for the field's response): 6.6 min on 16 vCPUs (Intel Xeon).", "Together these used 2.6 vCPU-hours."]}}